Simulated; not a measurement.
{"series": "GaN with 3n Si on cation sites and n cation vacancies, in a cell of 48 formula units, stress-free", "what_changes": "the number n", "about": "These values are gathered from the members' own records, and the series may have further members that aren't given here. A pair of members is compared in the methods that have both. The methods disagree on it if two put it in opposite orders, each by more than any stated margin, and it's otherwise too close to tell if one is within that margin. Signs are counted likewise. A percentage is null where the mean size is within the margin. Agreement between methods doesn't show that they're right.", "quantities": [{"quantity": "the rock salt phase's energy over the wurtzite phase's, in meV per formula unit", "methods_and_checks": ["DFT, from structures that the learned potential PET-MAD proposed. Each semilocal functional has its own relaxations, and any other method is a single point on those of r²SCAN+rVV10. Rock salt's cations are always quasi-random. The nearest checks against measurements follow, for r²SCAN+rVV10. The dopant's share past which rock salt is lower than wurtzite, against where it first appears in films: 33% off on 4 values (mark 25%). This missed our marks. It's 49% against 35 to 40% in AlScN, 37% against 58% in ZnMgO, and 19% against 30% in AlCrN."], "members": [{"member": "n = 0 (Ga48N48)", "r²SCAN+rVV10": 891.3, "r²SCAN": 947.1, "PBEsol": 860.5, "LDA": 880.6, "HSE06": 955.1, "RPA@r²SCAN": 882.7}, {"member": "n = 1 (Ga44Si3N48)", "r²SCAN+rVV10": 835.7, "r²SCAN": 889.0, "PBEsol": 791.7, "LDA": 808.2, "HSE06": 891.3}, {"member": "n = 2 (Ga40Si6N48)", "r²SCAN+rVV10": 791.1, "r²SCAN": 841.2, "PBEsol": 735.5, "LDA": 749.5, "HSE06": 838.8}, {"member": "n = 3 (Ga36Si9N48)", "r²SCAN+rVV10": 739.3, "r²SCAN": 786.5, "PBEsol": 671.7, "LDA": 681.4, "HSE06": 780.7}], "agreement": {"margin": 2.0, "all methods": {"on_each_member's_sign": {"agree": 4, "disagree": 0}, "on_each_pair's_order": {"agree": 6, "disagree": 0}}, "r²SCAN against r²SCAN+rVV10": {"on_each_member's_sign": {"agree": 4, "disagree": 0}, "on_each_pair's_order": {"agree": 6, "disagree": 0}, "mean_difference": 51.6, "mean_absolute_difference_as_percent_of_the_mean_size": 6.3, "mean_absolute_difference_in_changes_between_members_as_percent_of_their_mean_size": 5.8}, "PBEsol against r²SCAN+rVV10": {"on_each_member's_sign": {"agree": 4, "disagree": 0}, "on_each_pair's_order": {"agree": 6, "disagree": 0}, "mean_difference": -49.5, "mean_absolute_difference_as_percent_of_the_mean_size": 6.1, "mean_absolute_difference_in_changes_between_members_as_percent_of_their_mean_size": 24.4}, "LDA against r²SCAN+rVV10": {"on_each_member's_sign": {"agree": 4, "disagree": 0}, "on_each_pair's_order": {"agree": 6, "disagree": 0}, "mean_difference": -34.4, "mean_absolute_difference_as_percent_of_the_mean_size": 4.2, "mean_absolute_difference_in_changes_between_members_as_percent_of_their_mean_size": 31.1}, "HSE06 against r²SCAN+rVV10": {"on_each_member's_sign": {"agree": 4, "disagree": 0}, "on_each_pair's_order": {"agree": 6, "disagree": 0}, "mean_difference": 52.1, "mean_absolute_difference_as_percent_of_the_mean_size": 6.4, "mean_absolute_difference_in_changes_between_members_as_percent_of_their_mean_size": 15.0}}}, {"quantity": "the wurtzite phase's gap, in eV", "methods_and_checks": ["DFT, from structures that the learned potential PET-MAD proposed. Each semilocal functional has its own relaxations, and any other method is a single point on those of r²SCAN+rVV10. The gap counts a defect's level. The nearest checks against measurements follow. The HSE06 gap, against AlScN, AlBN, AlYN and ZnMgO films: 12% off on 13 values (mark 10%); the changes are 39% off; 7 of 8 go the right way. This missed our marks."], "members": [{"member": "n = 0 (Ga48N48)", "r²SCAN+rVV10": 2.37, "r²SCAN": 2.36, "PBEsol": 1.89, "LDA": 2.13, "HSE06": 3.26, "G₀W₀@r²SCAN": 3.6}, {"member": "n = 1 (Ga44Si3N48)", "r²SCAN+rVV10": 1.35, "r²SCAN": 1.34, "PBEsol": 0.89, "LDA": 1.09, "HSE06": 2.26}, {"member": "n = 2 (Ga40Si6N48)", "r²SCAN+rVV10": 1.63, "r²SCAN": 1.62, "PBEsol": 1.17, "LDA": 1.37, "HSE06": 2.56}, {"member": "n = 3 (Ga36Si9N48)", "r²SCAN+rVV10": 2.13, "r²SCAN": 2.12, "PBEsol": 1.63, "LDA": 1.85, "HSE06": 3.08}], "agreement": {"margin": 0.03, "all methods": {"on_each_member's_sign": {"agree": 4, "disagree": 0}, "on_each_pair's_order": {"agree": 6, "disagree": 0}}, "r²SCAN against r²SCAN+rVV10": {"on_each_member's_sign": {"agree": 4, "disagree": 0}, "on_each_pair's_order": {"agree": 6, "disagree": 0}, "mean_difference": -0.01, "mean_absolute_difference_as_percent_of_the_mean_size": 0.5, "mean_absolute_difference_in_changes_between_members_as_percent_of_their_mean_size": 0.0}, "PBEsol against r²SCAN+rVV10": {"on_each_member's_sign": {"agree": 4, "disagree": 0}, "on_each_pair's_order": {"agree": 6, "disagree": 0}, "mean_difference": -0.475, "mean_absolute_difference_as_percent_of_the_mean_size": 25.4, "mean_absolute_difference_in_changes_between_members_as_percent_of_their_mean_size": 3.9}, "LDA against r²SCAN+rVV10": {"on_each_member's_sign": {"agree": 4, "disagree": 0}, "on_each_pair's_order": {"agree": 6, "disagree": 0}, "mean_difference": -0.26, "mean_absolute_difference_as_percent_of_the_mean_size": 13.9, "mean_absolute_difference_in_changes_between_members_as_percent_of_their_mean_size": 3.4}, "HSE06 against r²SCAN+rVV10": {"on_each_member's_sign": {"agree": 4, "disagree": 0}, "on_each_pair's_order": {"agree": 6, "disagree": 0}, "mean_difference": 0.92, "mean_absolute_difference_as_percent_of_the_mean_size": 49.2, "mean_absolute_difference_in_changes_between_members_as_percent_of_their_mean_size": 5.6}}}, {"quantity": "the barrier to uniform reversal by the layered hexagonal structure, in meV per formula unit", "methods_and_checks": ["DFT, from structures that the learned potential PET-MAD proposed. Each semilocal functional has its own relaxations, and any other method is a single point on those of r²SCAN+rVV10. A barrier is its top over the starting state, so it leaves out the larger climb from any lower structure on the way. Barriers have no measured values. The nearest checks against measurements follow, for r²SCAN+rVV10. The steepest slope of a uniform reversal's energy against its polarisation, in stress-free cells, against alloy films' coercive fields: 4.0 times as large on 9 values (mark 50%). This missed our marks. In clamped AlScN it's 6 times. Films switch by nuclei and moving walls. That slope's relative changes, against those of coercive fields: the changes are 39% off; 12 of 14 go the right way. This met our marks."], "members": [{"member": "n = 0 (Ga48N48)", "r²SCAN+rVV10": 490.2, "r²SCAN": 495.4, "PBEsol": 468.1, "LDA": 487.0, "HSE06": 489.7, "RPA@r²SCAN": 488.3}, {"member": "n = 1 (Ga44Si3N48)", "r²SCAN+rVV10": 459.8, "r²SCAN": 464.9, "PBEsol": 436.6, "LDA": 452.5, "HSE06": 460.3}, {"member": "n = 2 (Ga40Si6N48)", "r²SCAN+rVV10": 434.5, "r²SCAN": 439.0, "PBEsol": 409.1, "LDA": 422.9, "HSE06": 434.2}, {"member": "n = 3 (Ga36Si9N48)", "r²SCAN+rVV10": 423.4, "r²SCAN": 428.4, "PBEsol": 400.4, "LDA": 410.8, "HSE06": 425.7}], "agreement": {"margin": 2.0, "all methods": {"on_each_member's_sign": {"agree": 4, "disagree": 0}, "on_each_pair's_order": {"agree": 6, "disagree": 0}}, "r²SCAN against r²SCAN+rVV10": {"on_each_member's_sign": {"agree": 4, "disagree": 0}, "on_each_pair's_order": {"agree": 6, "disagree": 0}, "mean_difference": 4.95, "mean_absolute_difference_as_percent_of_the_mean_size": 1.1, "mean_absolute_difference_in_changes_between_members_as_percent_of_their_mean_size": 1.0}, "PBEsol against r²SCAN+rVV10": {"on_each_member's_sign": {"agree": 4, "disagree": 0}, "on_each_pair's_order": {"agree": 6, "disagree": 0}, "mean_difference": -23.4, "mean_absolute_difference_as_percent_of_the_mean_size": 5.2, "mean_absolute_difference_in_changes_between_members_as_percent_of_their_mean_size": 4.5}, "LDA against r²SCAN+rVV10": {"on_each_member's_sign": {"agree": 4, "disagree": 0}, "on_each_pair's_order": {"agree": 6, "disagree": 0}, "mean_difference": -8.67, "mean_absolute_difference_as_percent_of_the_mean_size": 1.9, "mean_absolute_difference_in_changes_between_members_as_percent_of_their_mean_size": 14.4}, "HSE06 against r²SCAN+rVV10": {"on_each_member's_sign": {"agree": 4, "disagree": 0}, "on_each_pair's_order": {"agree": 6, "disagree": 0}, "mean_difference": 0.5, "mean_absolute_difference_as_percent_of_the_mean_size": 0.2, "mean_absolute_difference_in_changes_between_members_as_percent_of_their_mean_size": 4.1}}}, {"quantity": "the barrier on the lowest free path found, in meV per formula unit", "methods_and_checks": ["DFT, from structures that the learned potential PET-MAD proposed. Each semilocal functional has its own relaxations, and any other method is a single point on those of r²SCAN+rVV10. A barrier is its top over the starting state, so it leaves out the larger climb from any lower structure on the way. On a free path the rows of atoms needn't reverse in step, so its barrier depends on the cell's size. The main method is r²SCAN+rVV10. The other methods have only the saddle that is highest in the main one. Barriers have no measured values. The nearest checks against measurements follow, for r²SCAN+rVV10. The steepest slope of a uniform reversal's energy against its polarisation, in stress-free cells, against alloy films' coercive fields: 4.0 times as large on 9 values (mark 50%). This missed our marks. In clamped AlScN it's 6 times. Films switch by nuclei and moving walls. That slope's relative changes, against those of coercive fields: the changes are 39% off; 12 of 14 go the right way. This met our marks."], "members": [{"member": "n = 0 (Ga48N48)", "r²SCAN+rVV10": 126.2, "r²SCAN": 120.0, "PBEsol": 118.5, "LDA": 126.6, "HSE06": 116.4}, {"member": "n = 1 (Ga44Si3N48)", "r²SCAN+rVV10": 97.8, "r²SCAN": 92.2, "PBEsol": 91.8, "LDA": 98.6, "HSE06": 88.8}, {"member": "n = 2 (Ga40Si6N48)", "r²SCAN+rVV10": 100.3, "r²SCAN": 96.8, "PBEsol": 93.8, "LDA": 99.1, "HSE06": 95.2}, {"member": "n = 3 (Ga36Si9N48)", "r²SCAN+rVV10": 91.9, "r²SCAN": 89.9, "PBEsol": 87.2, "LDA": 90.3, "HSE06": 90.2}], "agreement": {"margin": 2.0, "all methods": {"on_each_member's_sign": {"agree": 4, "disagree": 0}, "on_each_pair's_order": {"agree": 4, "disagree": 0, "too_close_to_tell": 2}}, "r²SCAN against r²SCAN+rVV10": {"on_each_member's_sign": {"agree": 4, "disagree": 0}, "on_each_pair's_order": {"agree": 6, "disagree": 0}, "mean_difference": -4.32, "mean_absolute_difference_as_percent_of_the_mean_size": 4.2, "mean_absolute_difference_in_changes_between_members_as_percent_of_their_mean_size": 13.9}, "PBEsol against r²SCAN+rVV10": {"on_each_member's_sign": {"agree": 4, "disagree": 0}, "on_each_pair's_order": {"agree": 5, "disagree": 0, "too_close_to_tell": 1}, "mean_difference": -6.23, "mean_absolute_difference_as_percent_of_the_mean_size": 6.0, "mean_absolute_difference_in_changes_between_members_as_percent_of_their_mean_size": 9.0}, "LDA against r²SCAN+rVV10": {"on_each_member's_sign": {"agree": 4, "disagree": 0}, "on_each_pair's_order": {"agree": 5, "disagree": 0, "too_close_to_tell": 1}, "mean_difference": -0.4, "mean_absolute_difference_as_percent_of_the_mean_size": 1.0, "mean_absolute_difference_in_changes_between_members_as_percent_of_their_mean_size": 8.3}, "HSE06 against r²SCAN+rVV10": {"on_each_member's_sign": {"agree": 4, "disagree": 0}, "on_each_pair's_order": {"agree": 5, "disagree": 0, "too_close_to_tell": 1}, "mean_difference": -6.4, "mean_absolute_difference_as_percent_of_the_mean_size": 6.2, "mean_absolute_difference_in_changes_between_members_as_percent_of_their_mean_size": 26.8}}}, {"quantity": "the polarisation that reverses by the layered hexagonal structure, in μC/cm²", "methods_and_checks": ["DFT, from structures that the learned potential PET-MAD proposed. Each semilocal functional has its own relaxations, and any other method is a single point on those of r²SCAN+rVV10. The nearest checks against measurements follow, for r²SCAN+rVV10. The polarisation, against the remanent one of AlScN, AlBN, AlYN, AlGdN, GaScN and ZnMgO films: 7% off on 15 values (mark 10%); the changes are 37% off; 6 of 6 go the right way. This met our marks."], "members": [{"member": "n = 0 (Ga48N48)", "r²SCAN+rVV10": 134.2, "r²SCAN": 133.5, "PBEsol": 133.7, "LDA": 136.6}, {"member": "n = 1 (Ga44Si3N48)", "r²SCAN+rVV10": 136.0, "r²SCAN": 135.4, "PBEsol": 135.6, "LDA": 138.4}, {"member": "n = 2 (Ga40Si6N48)", "r²SCAN+rVV10": 137.0, "r²SCAN": 136.3, "PBEsol": 136.5, "LDA": 139.2}, {"member": "n = 3 (Ga36Si9N48)", "r²SCAN+rVV10": 139.1, "r²SCAN": 138.5, "PBEsol": 138.6, "LDA": 141.3}], "agreement": {"margin": 0.3, "all methods": {"on_each_member's_sign": {"agree": 4, "disagree": 0}, "on_each_pair's_order": {"agree": 6, "disagree": 0}}, "r²SCAN against r²SCAN+rVV10": {"on_each_member's_sign": {"agree": 4, "disagree": 0}, "on_each_pair's_order": {"agree": 6, "disagree": 0}, "mean_difference": -0.65, "mean_absolute_difference_as_percent_of_the_mean_size": 0.5, "mean_absolute_difference_in_changes_between_members_as_percent_of_their_mean_size": 2.5}, "PBEsol against r²SCAN+rVV10": {"on_each_member's_sign": {"agree": 4, "disagree": 0}, "on_each_pair's_order": {"agree": 6, "disagree": 0}, "mean_difference": -0.475, "mean_absolute_difference_as_percent_of_the_mean_size": 0.3, "mean_absolute_difference_in_changes_between_members_as_percent_of_their_mean_size": 1.9}, "LDA against r²SCAN+rVV10": {"on_each_member's_sign": {"agree": 4, "disagree": 0}, "on_each_pair's_order": {"agree": 6, "disagree": 0}, "mean_difference": 2.3, "mean_absolute_difference_as_percent_of_the_mean_size": 1.7, "mean_absolute_difference_in_changes_between_members_as_percent_of_their_mean_size": 5.1}}}]}